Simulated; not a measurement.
{"formula": "SrMg5In2", "space_group": "Immm", "property": "relaxed structure and formation energy", "method": {"name": "r²SCAN", "program": "dft", "known_error": "On alloys and other crystals with few anions or none in our tests, it missed measured formation enthalpies by 0.05 eV per atom and volumes by 1.5% on average. Its competing phases and elements may have used any of our builds. Put on one zero, their energies agreed within 0.13 meV per atom in nine of ten, but about one magnetic run in fifty ended in another state."}, "notes": ["A learned potential took the relaxation's first steps, and DFT finished it. No distortion of lower symmetry was looked for, except any that an order of spins or orbitals brings, so the crystal may be unstable against one.", "The hull is built from a list of measured and predicted phases of these elements, in the same method. Most of those were relaxed by a learned potential and then loosely by DFT, which in a few left the potential's cell as it was.", "The states at the Fermi level are averaged over about 0.1 eV.", "A label such as Mg1 counts that element's sites, in the structure's order.", "The formation energy is relative to fcc Sr (ferromagnetic in r²SCAN, unlike the real metal; the moments lower that metal by about 8 meV per Sr atom), hcp Mg and tetragonal In.", "Our list of phases has no other structure of this formula, so none was compared."], "values": {"formation_energy_eV_per_atom": -0.221, "energy_above_hull_meV_per_atom": 18, "cohesive_energy_eV_per_atom": 2.11, "band_gap_eV": 0.0, "states_at_fermi_level_per_eV_per_atom": 0.35, "unenhanced_sommerfeld_coefficient_mJ_per_K2_per_mol_of_atoms": 0.83, "density_g_per_cm3": 3.42, "volume_Å3_per_atom": 26.67, "magnetic_order": "none", "dimensions_of_bonding": 3, "is_polar": false, "nearest_neighbours_Å": {"Mg–In": 2.87, "Sr–In": 3.46}, "neighbours": {"Sr": "4 In at 3.46 Å and 8 Mg at 3.92 Å", "Mg1": "2 In at 2.87 Å (180° apart) and 8 Mg at 3.21 Å", "Mg2": "3 In (1 at 2.89 and 2 at 3.02 Å), 6 Mg at 3.09 to 3.37 Å and 2 Sr at 3.92 Å", "In": "7 Mg (1 at 2.87, 2 at 2.89 and 4 at 3.02 Å) and 2 Sr at 3.46 Å"}, "lowest_mixture_of_other_formulas": [{"formula": "SrMg2In2", "space_group": "I4/mmm", "share_of_atoms": 0.625, "formation_energy_eV_per_atom": -0.382, "structure_is_from": "the Materials Project"}, {"formula": "Mg", "share_of_atoms": 0.375}], "energy_above_that_mixture_meV_per_atom": 18}, "structure": {"cell": {"a": 4.559, "b": 8.554, "c": 10.941}, "sites": [["Sr", "2a", 0, 0, 0], ["Mg", "2d", 0.5, 0, 0.5], ["Mg", "8l", 0, 0.1808, 0.3495], ["In", "4j", 0.5, 0, 0.2374]], "relaxed_in": "r²SCAN", "before_relaxation": {"source": "a calculated one from the Alexandria database", "space_group": "Immm", "cell": {"a": 4.351, "b": 8.714, "c": 11.317}, "sites": [["Sr", "2a", 0, 0, 0], ["Mg", "2d", 0.5, 0, 0.5], ["Mg", "8l", 0, 0.1871, 0.3568], ["In", "4j", 0.5, 0, 0.2388]]}}, "notes_on_the_results": {"notes": ["The relaxed crystal is itself among the listed phases, one from Alexandria.", "No moments survive from a start with parallel spins."]}, "run_times": {"relaxation_and_ground_state": ["The learned potential PET-MAD, first guess at the structure, which DFT may not use (8 atoms): 15 s on 4 vCPUs (Intel Xeon).", "r²SCAN single point, 4 runs (8 atoms): from 7 s (160 k-points, light settings) to 16 s (432 k-points) on 4 vCPUs (AMD EPYC), summing to 47 s.", "r²SCAN relaxation, 2 runs (8 atoms): 8 s (432 k-points, 5 steps) and 10 s (192 k-points, 6 steps) on 16 vCPUs (AMD EPYC).", "r²SCAN single point with band energies (8 atoms, 288 k-points, bands at 193 k-points): 11 s on 16 vCPUs (AMD EPYC).", "Together these used 12 vCPU-minutes."]}}